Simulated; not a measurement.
{"formula": "C12H14CuN4O5", "space_group": "C2", "property": "phonon spectrum", "method": {"name": "harmonic phonons by finite displacements in r²SCAN+rVV10", "program": "The DFT code for the forces and phonopy 4.13 for the interpolation, with our own scripts for the force constants and sums", "known_error": "In our tests of r²SCAN on magnetic insulators, mostly with a U, the highest optical frequency at Γ, without any longitudinal shift, was typically 1% from the measured one and at worst 35% (17 crystals), and the entropy, which lacks the spins' part, up to 22% too low (4)."}, "notes": ["The force constants are from frozen waves at 6 distinct wavevectors, on a superlattice that is at least 12 Å across.", "The LO–TO splitting is from Born charges and ε∞ found by perturbation theory with PBEsol+U, on the crystal as relaxed in PBEsol+U, with a U of 7 eV on Cu, so the longitudinal modes and the highest frequency are less sure than the rest.", "The optical frequencies at Γ are without the shift of the longitudinal modes.", "The sums over the modes are given whether or not the crystal survives to each temperature, and leave out anharmonicity, thermal expansion and the spins' part.", "An instability between the calculated wavevectors could be missed, as could a weak one to a uniform strain.", "The Debye temperature is that of a Debye spectrum with the same mean frequency, and can lie far from the usual one, which rests on the sound waves.", "The dispersion's lines are in the reciprocal axes of the conventional cell, and run from Γ up to the wave that doubles the primitive cell. A point with * is interpolated, which is least sure for the lowest branches, and can make a real mode imaginary. At ζ = 0 the longitudinal modes have their shift for that direction. Only the lowest and the highest modes are listed, and … stands for the rest.", "Wavevectors q are in the reciprocal axes of the conventional cell.", "The remaining notes are on the crystal's structure and ground state.", "r²SCAN binds monovalent Cu in oxides too weakly against divalent Cu and the metal, by about 0.1 eV for each Cu atom in our test against measurement. So it makes Cu₂O unstable against CuO and Cu, though the real one is stable.", "Without a U, the gap in r²SCAN+rVV10 of a compound with moments on an open d shell can be several times too narrow.", "r²SCAN+rVV10 can choose the wrong magnetic order, or give one to a crystal that really has none."], "caution": "Some of these results are doubtful; see the notes after them.", "values": {"has_imaginary_modes": null, "highest_frequency_cm-1": 3591, "optical_frequencies_at_gamma_cm-1": [76, 91, 95, 97, 109, 113, 126, 126, 133, 140, 148, 152, 160, 170, 191, 206, 215, 216, 234, 272, 277, 289, 291, 297, 367, 414, 418, 430, 436, 453, 502, 514, 520, 529, 574, 579, 582, 638, 651, 659, 676, 679, 681, 741, 747, 759, 764, 785, 838, 838, 851, 859, 870, 870, 875, 903, 965, 966, 990, 990, 1035, 1042, 1067, 1071, 1075, 1076, 1134, 1137, 1224, 1236, 1331, 1339, 1342, 1366, 1367, 1395, 1398, 1421, 1488, 1493, 1546, 1555, 1565, 1566, 1608, 1624, 1651, 1659, 1663, 1672, 1703, 3169, 3169, 3170, 3171, 3185, 3185, 3196, 3196, 3360, 3373, 3500, 3502, 3544, 3580], "highest_longitudinal_frequency_at_gamma_cm-1": 3589, "frequencies_at_zone_boundary_cm-1": {"q = (1, 0, 0)": [30, 36, 48, 63, 80, 82, 90, 98, 114, 122, 136, 140, 150, 155, 167, 170, 170, 185, 195, 196, 218, 238, 276, 283, 283, 297, 299, 366, 411, 416, 431, 436, 457, 501, 512, 528, 531, 572, 579, 581, 646, 658, 662, 676, 681, 685, 741, 747, 761, 762, 785, 837, 838, 850, 860, 869, 871, 875, 902, 964, 966, 989, 991, 1038, 1041, 1066, 1073, 1075, 1076, 1136, 1137, 1230, 1235, 1330, 1340, 1341, 1366, 1367, 1394, 1400, 1421, 1488, 1493, 1548, 1555, 1565, 1566, 1613, 1630, 1647, 1659, 1671, 1681, 1707, 3169, 3169, 3170, 3171, 3185, 3185, 3196, 3196, 3370, 3382, 3501, 3503, 3544, 3580], "q = (1/2, 1/2, 1/2)": [40, 56, 65, 74, 83, 97, 98, 111, 115, 117, 127, 130, 141, 147, 154, 165, 172, 194, 211, 218, 222, 228, 239, 281, 288, 296, 300, 375, 413, 414, 429, 433, 445, 502, 522, 531, 545, 574, 581, 598, 618, 651, 657, 678, 679, 686, 746, 747, 753, 766, 791, 843, 844, 851, 857, 858, 872, 872, 898, 969, 969, 986, 987, 1037, 1040, 1067, 1074, 1075, 1076, 1135, 1139, 1228, 1231, 1336, 1340, 1341, 1366, 1367, 1396, 1397, 1423, 1490, 1490, 1549, 1551, 1566, 1567, 1621, 1633, 1654, 1660, 1664, 1674, 1699, 3169, 3169, 3170, 3170, 3185, 3185, 3196, 3196, 3364, 3368, 3499, 3508, 3543, 3590], "q = (1/2, 1/2, 0)": [42, 44, 66, 69, 79, 85, 88, 108, 112, 122, 133, 139, 144, 149, 157, 167, 177, 193, 195, 202, 207, 240, 274, 277, 288, 295, 301, 367, 413, 414, 431, 432, 452, 501, 512, 531, 534, 574, 579, 582, 635, 655, 667, 677, 679, 686, 746, 747, 752, 763, 786, 842, 843, 850, 858, 858, 870, 870, 902, 969, 969, 987, 987, 1037, 1040, 1067, 1074, 1076, 1076, 1136, 1139, 1228, 1232, 1330, 1340, 1341, 1367, 1367, 1396, 1397, 1422, 1490, 1490, 1549, 1550, 1566, 1567, 1613, 1634, 1654, 1657, 1670, 1675, 1709, 3168, 3169, 3170, 3170, 3185, 3185, 3196, 3196, 3364, 3367, 3498, 3510, 3560, 3579], "q = (0, 0, 1/2)": [46, 47, 66, 84, 88, 100, 103, 104, 120, 126, 129, 131, 141, 145, 160, 175, 183, 195, 201, 210, 221, 228, 251, 276, 281, 289, 297, 368, 412, 418, 433, 436, 448, 510, 527, 527, 532, 572, 582, 597, 616, 657, 666, 675, 675, 680, 742, 746, 761, 765, 796, 839, 840, 851, 863, 870, 870, 873, 899, 965, 965, 990, 990, 1038, 1040, 1066, 1074, 1074, 1077, 1135, 1137, 1227, 1231, 1338, 1339, 1348, 1366, 1366, 1397, 1397, 1423, 1489, 1492, 1549, 1553, 1565, 1566, 1617, 1621, 1652, 1656, 1664, 1677, 1697, 3169, 3169, 3170, 3170, 3185, 3185, 3196, 3196, 3366, 3370, 3500, 3505, 3542, 3590], "q = (1, 0, 1/2)": [57, 58, 59, 85, 86, 93, 99, 106, 117, 127, 128, 138, 144, 152, 152, 167, 167, 198, 208, 214, 224, 228, 244, 278, 286, 286, 298, 368, 414, 415, 431, 436, 448, 511, 524, 525, 538, 573, 582, 607, 618, 658, 665, 675, 676, 677, 743, 746, 760, 766, 795, 838, 839, 851, 863, 868, 872, 873, 899, 965, 965, 989, 991, 1037, 1041, 1067, 1071, 1075, 1076, 1136, 1136, 1229, 1230, 1336, 1341, 1346, 1366, 1367, 1396, 1398, 1423, 1490, 1492, 1550, 1553, 1565, 1566, 1614, 1618, 1657, 1657, 1663, 1676, 1698, 3169, 3169, 3170, 3170, 3185, 3185, 3196, 3196, 3363, 3371, 3500, 3507, 3541, 3590]}, "dispersion_cm-1": {"(ζ, 0, 0)": {"ζ = 0": [0, 0, 0, 76, 91, 95, 97, 109, 117, 126, 126, 135, 140, 148, 152, 161, 170, "…", 3383, 3500, 3503, 3544, 3580], "ζ = 1/2*": [17, 23, 53, 78, 78, 86, 93, 100, 116, 123, 127, 140, 143, 150, 157, "…", 3382, 3501, 3503, 3544, 3580], "ζ = 1": [30, 36, 48, 63, 80, 82, 90, 98, 114, 122, 136, 140, 150, 155, 167, "…", 3382, 3501, 3503, 3544, 3580]}, "(0, ζ, 0)": {"ζ = 0": [0, 0, 0, 76, 92, 95, 97, 109, 113, 125, 129, 133, 141, 148, 153, 160, 170, "…", 3374, 3502, 3510, 3558, 3580], "ζ = 1/2*": [41, 50, 62, 68, 76, 85, 100, 106, 114, 116, 135, 139, 144, 148, 153, "…", 3366, 3498, 3510, 3560, 3579], "ζ = 1": [30, 36, 48, 63, 80, 82, 90, 98, 114, 122, 136, 140, 150, 155, 167, "…", 3382, 3501, 3503, 3544, 3580]}, "(0, 0, ζ)": {"ζ = 0": [0, 0, 0, 76, 91, 95, 97, 109, 113, 126, 126, 133, 140, 148, 152, 161, 170, "…", 3373, 3500, 3505, 3544, 3589], "ζ = 1/4*": [28, 33, 63, 76, 86, 98, 103, 106, 112, 119, 128, 138, 141, 149, 158, "…", 3372, 3500, 3505, 3543, 3590], "ζ = 1/2": [46, 47, 65, 84, 88, 100, 103, 104, 120, 126, 129, 131, 141, 145, 160, "…", 3370, 3500, 3505, 3542, 3590]}}, "density_of_states": {"bin_width_cm-1": 200, "percent_of_modes": [17, 9, 11, 10, 11, 7, 8, 6, 6, 0, 0, 0, 0, 0, 0, 7, 2, 4]}, "mean_frequency_cm-1": 1097, "mean_frequency_by_element_cm-1": {"Cu": 206, "C": 883, "O": 467, "N": 696, "H": 1685}, "debye_temperature_of_the_mean_frequency_K": 2105, "widest_gap_cm-1": 1458, "branch_groups": [{"branches": 27, "range_cm-1": [0, 309], "kinetic_energy_percent": {"C": 33, "O": 32, "N": 18, "Cu": 11}}, {"branches": 1, "range_cm-1": [366, 375], "kinetic_energy_percent": {"O": 86}}, {"branches": 2, "range_cm-1": [411, 418], "kinetic_energy_percent": {"C": 70, "H": 28}}, {"branches": 2, "range_cm-1": [429, 438], "kinetic_energy_percent": {"N": 34, "C": 33, "H": 28}}, {"branches": 1, "range_cm-1": [445, 457], "kinetic_energy_percent": {"O": 60, "C": 30}}, {"branches": 4, "range_cm-1": [501, 545], "kinetic_energy_percent": {"H": 41, "C": 24, "O": 22, "N": 13}}, {"branches": 3, "range_cm-1": [572, 607], "kinetic_energy_percent": {"H": 36, "N": 31, "C": 30}}, {"branches": 3, "range_cm-1": [616, 667], "kinetic_energy_percent": {"H": 81, "C": 13}}, {"branches": 3, "range_cm-1": [675, 687], "kinetic_energy_percent": {"C": 66, "H": 16, "O": 15}}, {"branches": 4, "range_cm-1": [741, 766], "kinetic_energy_percent": {"H": 54, "C": 31, "N": 10}}, {"branches": 1, "range_cm-1": [785, 797], "kinetic_energy_percent": {"O": 54, "H": 25, "C": 20}}, {"branches": 2, "range_cm-1": [837, 844], "kinetic_energy_percent": {"H": 56, "C": 41}}, {"branches": 5, "range_cm-1": [850, 875], "kinetic_energy_percent": {"C": 51, "H": 37}}, {"branches": 1, "range_cm-1": [898, 903], "kinetic_energy_percent": {"O": 70, "C": 29}}, {"branches": 2, "range_cm-1": [964, 969], "kinetic_energy_percent": {"H": 76, "C": 24}}, {"branches": 2, "range_cm-1": [986, 991], "kinetic_energy_percent": {"H": 73, "C": 27}}, {"branches": 2, "range_cm-1": [1035, 1044], "kinetic_energy_percent": {"C": 57, "N": 33}}, {"branches": 4, "range_cm-1": [1066, 1078], "kinetic_energy_percent": {"H": 52, "C": 30, "N": 18}}, {"branches": 2, "range_cm-1": [1134, 1140], "kinetic_energy_percent": {"H": 81}}, {"branches": 2, "range_cm-1": [1224, 1236], "kinetic_energy_percent": {"H": 79, "C": 21}}, {"branches": 3, "range_cm-1": [1330, 1349], "kinetic_energy_percent": {"C": 46, "N": 24, "O": 18, "H": 11}}, {"branches": 2, "range_cm-1": [1366, 1368], "kinetic_energy_percent": {"H": 77, "C": 17}}, {"branches": 2, "range_cm-1": [1394, 1400], "kinetic_energy_percent": {"C": 48, "H": 39, "N": 13}}, {"branches": 1, "range_cm-1": [1421, 1423], "kinetic_energy_percent": {"C": 62, "O": 37}}, {"branches": 2, "range_cm-1": [1488, 1493], "kinetic_energy_percent": {"C": 75, "H": 22}}, {"branches": 2, "range_cm-1": [1546, 1555], "kinetic_energy_percent": {"C": 60, "H": 29, "N": 10}}, {"branches": 2, "range_cm-1": [1565, 1567], "kinetic_energy_percent": {"C": 76, "H": 12, "N": 12}}, {"branches": 2, "range_cm-1": [1608, 1640], "kinetic_energy_percent": {"C": 67, "O": 23}}, {"branches": 4, "range_cm-1": [1647, 1688], "kinetic_energy_percent": {"H": 49, "C": 42}}, {"branches": 1, "range_cm-1": [1697, 1710], "kinetic_energy_percent": {"H": 70, "C": 14, "N": 14}}, {"branches": 4, "range_cm-1": [3168, 3171], "kinetic_energy_percent": {"H": 92}}, {"branches": 2, "range_cm-1": [3185, 3185], "kinetic_energy_percent": {"H": 91}}, {"branches": 2, "range_cm-1": [3195, 3196], "kinetic_energy_percent": {"H": 91}}, {"branches": 2, "range_cm-1": [3360, 3384], "kinetic_energy_percent": {"H": 95}}, {"branches": 2, "range_cm-1": [3498, 3510], "kinetic_energy_percent": {"H": 91}}, {"branches": 1, "range_cm-1": [3541, 3560], "kinetic_energy_percent": {"H": 96}}, {"branches": 1, "range_cm-1": [3579, 3591], "kinetic_energy_percent": {"H": 92}}], "zero_point_energy_meV_per_atom": 204.1, "vibrational_free_energy_meV_per_atom": {"50 K": 204, "100 K": 203, "200 K": 197, "298 K": 188, "600 K": 140, "1000 K": 39}, "vibrational_entropy_J_per_K_mol_atoms": {"50 K": 1.1, "100 K": 3.2, "200 K": 7.1, "298 K": 10.6, "600 K": 19.7, "1000 K": 28.8}, "isochoric_heat_capacity_J_per_K_mol_atoms": {"50 K": 2.0, "100 K": 4.2, "200 K": 7.3, "298 K": 10.1, "600 K": 15.9, "1000 K": 19.7}, "isochoric_specific_heat_at_298_K_J_per_g_K": 1.01, "mean_on_site_force_constant_N_per_m": {"Cu": 211, "C": 823, "O": 449, "N": 751, "H": 245}, "rms_displacement_along_one_axis_at_298_K_Å": null, "rms_displacement_along_one_axis_at_0_K_Å": null, "rms_displacement_by_axis_at_298_K_Å": null}, "structure": {"cell": {"a": 16.596, "b": 6.108, "c": 6.791, "beta": 107.47}, "sites": [["Cu", "2a", 0, 0.0114, 0], ["C", "4c", 0.0052, 0.8362, 0.3897], ["C", "4c", 0.1588, 0.7835, 0.0741], ["C", "4c", 0.1732, 0.1149, 0.2432], ["C", "4c", 0.2029, 0.3912, 0.7129], ["C", "4c", 0.2416, 0.5832, 0.6679], ["C", "4c", 0.2432, 0.7377, 0.156], ["O", "2a", 0, 0.3767, 0], ["O", "4c", 0.0122, 0.012, 0.7129], ["O", "4c", 0.0286, 0.6616, 0.3305], ["N", "4c", 0.1197, 0.3572, 0.6368], ["N", "4c", 0.1228, 0.9699, 0.1138], ["H", "4c", 0.0082, 0.4734, 0.1185], ["H", "4c", 0.0826, 0.4661, 0.5364], ["H", "4c", 0.0916, 0.2222, 0.673], ["H", "4c", 0.1171, 0.6672, 0.972], ["H", "4c", 0.1427, 0.2625, 0.2731], ["H", "4c", 0.2042, 0.7073, 0.5667], ["H", "4c", 0.2319, 0.0846, 0.8814]], "relaxed_in": "r²SCAN+rVV10", "starting_structure": "a measured one from the Crystallography Open Database"}, "ground_state": {"method": "r²SCAN+rVV10", "program": "dft", "energy_above_hull_meV_per_atom": 169, "magnetic_order": "antiferromagnetic"}, "notes_on_the_results": {"notes": ["The zone's boundary is listed only where a wave doubles the cell. The softest mode there has 31% of its kinetic energy on O, 28% on Cu, 21% on C and 17% on N, and moves the atoms mostly along c.", "A mode at Γ or on the zone's boundary is too soft, beside the calculation's noise, to be sure of its frequency or that it's real, so the displacements are unsettled and may be far off, and the sums at 50 to 200 K are less sure than the rest.", "The forces are those of its calculated antiferromagnetic order at 0 K."]}, "run_times": {"this_property": ["r²SCAN+rVV10 single point, 494 runs (spin-polarised): from 20 s (72 atoms, 36 k-points) to 2.7 min (144 atoms, 18 k-points) on 16 vCPUs, summing to 7.3 h.", "PBEsol+U single point, 2 runs (72 atoms, 25 k-points, spin-polarised): 20 to 30 s each on 16 vCPUs (AMD EPYC).", "PBEsol+U search for the lowest filling of the orbitals (72 atoms, 9 k-points, spin-polarised, light settings): 20 s on 16 vCPUs (AMD EPYC).", "PBEsol+U relaxation, 2 runs (72 atoms, spin-polarised): 81 s (72 k-points, 2 steps) and 3.3 min (25 k-points, 11 steps) on 16 vCPUs (AMD EPYC).", "PBEsol+U single point with band energies, 2 runs (72 atoms, 72 k-points, spin-polarised): 97 s (bands at 41 k-points) and 2.1 min (bands at 56 k-points) on 16 vCPUs (AMD EPYC).", "PBEsol+U DFPT permittivity and Born charges with their ground state (72 atoms, 36 k-points, further k-points of its own for the field's response, spin-polarised): 3.1 min on 16 vCPUs (AMD EPYC).", "phonopy, phonon spectrum and thermal properties from given force constants (36 atoms): 18 s on 4 vCPUs (AMD EPYC).", "phonopy, phonon density of states from given force constants (36 atoms): 8 s on 4 vCPUs (AMD EPYC).", "phonopy, phonon dispersion from given force constants (36 atoms): 2 s on 4 vCPUs (Intel Xeon).", "Together these used 120 vCPU-hours."]}}